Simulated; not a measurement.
{"formula": "Ti4O7", "space_group": "C2/m", "property": "orbital make-up of the electronic states", "method": {"name": "r²SCAN+U (U = 1.4 eV on Ti), with Löwdin's projections of the states", "program": "our DFT code", "known_error": "In our tests on eleven compounds of Cr to Ni, VASP's U, which acts on other orbitals than our DFT code's, gave the d states 1 to 9 points more of the valence edge, in one made the lowest empty state another band's, and moved the d states' centre up by up to 0.4 eV and the anion's p down by up to 0.6 in the five where those were compared, while another choice of orbitals often changes a share by 10 to 60% of itself."}, "notes": ["Our DFT code projects the states on free atoms' orbitals, made orthogonal by Löwdin's method, and our own script averages over energy, so counts and shares are approximate.", "A shell's centre is the mean energy of the middle 80% of its filled states, over all its element's atoms, and its marks are the means around their 10% and 90% points. Its count includes its share of the bonds, so a formally empty shell has one too.", "What a shell has below the lowest energy that is counted, as in the 2s bands of N, O and F, is left out, so its count can be short.", "Energies are from the valence-band top, and states are counted down to −12 eV. A shell may have gaps between its marks, so its centre is a mean and needn't be a level. Weight in a distant band can pull a mark far out, and the centre too.", "The U lowers the filled states of the shell that it acts on and raises the empty ones, so these figures depend on its size.", "The shares of the highest filled and the lowest empty state are means over any states that are degenerate with them. Those within 0.3 eV can differ, since a flatter band nearby can outweigh that state.", "The rest of the states lies in shells that aren't named, such as most elements' outer s, or in no orbital, as between the atoms. Most metals' empty p shells aren't projected on, so their neighbours' counts and shares take in part of that weight.", "The remaining notes are on the crystal's structure and ground state.", "r²SCAN+U can choose the wrong magnetic order, or give one to a crystal that really has none.", "A U can give moments to a compound with one d electron that really has none, as it does the metal SrVO₃, and VO₂, whose ions really pair."], "caution": "The crystal's structure or ground state is in some doubt; see the notes after the results.", "structure": {"cell": {"a": 6.264, "b": 8.854, "c": 5.105, "beta": 99.63}, "sites": [["Ti", "4g", 0, 0.313, 0], ["Ti", "4i", 0.2576, 0, 0.392], ["O", "2c", 0, 0, 0.5], ["O", "4i", 0.4313, 0, 0.7355], ["O", "8j", 0.2308, 0.1732, 0.1913]], "relaxed_in": "r²SCAN+U (U = 1.4 eV on Ti)", "starting_structure": "a calculated one from the Alexandria database"}, "values": {"filled_shells": {"Ti 3d": {"electrons_per_atom": 2.0, "centre_eV": -4.39, "lower_mark_eV": -6.4, "upper_mark_eV": -0.1}, "O 2p": {"electrons_per_atom": 4.9, "centre_eV": -4.75, "lower_mark_eV": -6.4, "upper_mark_eV": -3.3}}, "shares_within_0.3_eV_of_the_valence_band_top_percent": {"Ti 3d": 86, "O 2p": 12, "the rest": 2}, "shares_within_0.3_eV_of_the_conduction_band_bottom_percent": {"Ti 3d": 89, "O 2p": 8, "the rest": 3}, "shares_of_the_highest_filled_state_percent": {"Ti 3d": 83, "O 2p": 15, "the rest": 2}, "shares_of_the_lowest_empty_state_percent": {"Ti 3d": 87, "O 2p": 9, "the rest": 4}}, "ground_state": {"method": "r²SCAN+U", "program": "our DFT code", "energy_above_hull_meV_per_atom": 43, "magnetic_order": "antiferromagnetic"}, "notes_on_the_results": {"notes": ["The remaining notes are on the crystal's structure and ground state.", "Another structure of this formula, one from the Materials Project in space group P1, lies 39 meV per atom below the crystal.", "The electrons with a U may settle in several states, and this is the lowest that a search found in this cell."]}, "run_times": {"this_property": ["Our DFT code, r²SCAN+U single point with density of states (11 atoms, 5×5×5 k-mesh, 11×11×11 k-mesh for the density of states, spin-polarised): 64 s on 16 vCPUs (AMD EPYC)."]}}